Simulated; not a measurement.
{"formula": "WS2", "space_group": "P6_3/mmc", "property": "relaxed structure and formation energy", "method": {"name": "r²SCAN+rVV10", "program": "our DFT code", "known_error": "On layered crystals in our tests, it missed measured formation enthalpies by 0.08 eV per atom and volumes by 1.9% on average. Its competing phases and elements may have used one too. Put on one zero, their energies agreed within 0.13 meV per atom in nine of ten, but about one magnetic run in fifty ended in another state."}, "notes": ["A learned potential took the relaxation's first steps, and DFT finished it. No distortion of lower symmetry was looked for, except any that an order of spins or orbitals brings, so the crystal may be unstable against one.", "The values with spin–orbit coupling rest on a further run, with no atom moved. All the others leave it out. In our tests on six compounds, our DFT code and VASP differed by 0.01 eV per atom on average in the coupling's effect on the formation energy.", "The hull is built from a list of measured and predicted phases of these elements, in the same method. Most of those were relaxed by a learned potential and then loosely by DFT, which in a few left the potential's cell as it was.", "In our tests the cohesive energies of 22 transition metals missed by 0.4 eV per atom on average, and a compound carries its elements' errors in proportion.", "The formation energy is relative to bcc W and orthorhombic S₈.", "The list of phases keeps few compounds that are far from stable, so others may well be bound, and the lowest mixture would then be lower.", "The gap in r²SCAN+rVV10 is typically 20 to 30% too narrow, by our tests."], "structure": {"cell": {"a": 3.17, "c": 12.492}, "sites": [["W", "2c", "1/3", "2/3", 0.25], ["S", "4f", "1/3", "2/3", 0.6249]], "relaxed_in": "r²SCAN+rVV10", "before_relaxation": {"source": "a measured one from the Crystallography Open Database", "space_group": "P6_3/mmc", "cell": {"a": 3.153, "c": 12.323}, "sites": [["W", "2c", "1/3", "2/3", 0.25], ["S", "4f", "1/3", "2/3", 0.6225]]}}, "values": {"formation_energy_eV_per_atom": -0.916, "energy_above_hull_meV_per_atom": 0, "cohesive_energy_eV_per_atom": 5.77, "band_gap_eV": 1.13, "gap_is_direct": false, "least_direct_gap_eV": 1.9, "density_g_per_cm3": 7.58, "volume_Å3_per_atom": 18.12, "magnetic_order": "none", "formation_energy_with_spin_orbit_eV_per_atom": -0.892, "band_gap_with_spin_orbit_eV": 1.08, "least_direct_gap_with_spin_orbit_eV": 1.7, "dimensions_of_bonding": 2, "is_polar": false, "nearest_neighbours_Å": {"W–S": 2.41}, "neighbours": {"W": "6 S at 2.41 Å and 6 W at 3.17 Å [WS₆ trigonal prism]", "S": "3 W at 2.41 Å"}, "lowest_mixture_of_other_formulas": [{"formula": "S", "share_of_atoms": 0.667}, {"formula": "W", "share_of_atoms": 0.333}], "energy_above_that_mixture_meV_per_atom": -916}, "measured": ["Measured at an unlisted temperature: a = 3.153 Å and c = 12.323 Å (Schutte et al., Journal of Solid State Chemistry, 1987; COD 9012191). The relaxed volume is 2.5% larger. In the measured cell, the relaxed fractional coordinates put every atom within 0.03 Å of its measured place.", "The measured band gap is 1.4 eV, at room temperature, from an ionic-liquid-gated transistor's threshold voltages, on thin flakes, taken here to be of the form with space group P6_3/mmc (Braga et al., arXiv:1302.1360, 2013).", "The measured least direct gap is about 1.97 eV, as the A exciton's energy, at an unstated temperature, by spectroscopic ellipsometry, on exfoliated multilayer flakes (Munkhbat et al., ACS Photonics, 2022).", "The measured spin–orbit splitting of the valence-band top is 0.458 eV, at the K point, by angle-resolved photoemission, on a single crystal (Xia et al., arXiv:2009.04807, 2020).", "The measured heat capacity is 21.28 J/(K·mol of atoms), at 298 K (assessed by Robie and Hemingway, U.S. Geological Survey Bulletin 2131, 1995).", "The measured standard entropy is 22.6 J/(K·mol of atoms), at 298 K (assessed by Robie and Hemingway, U.S. Geological Survey Bulletin 2131, 1995).", "The measured thermal conductivity of the lattice is 2.9 W/(m K), along c, at room temperature, by frequency-domain thermoreflectance, on a single-crystal flake 2.8 μm thick (Xu et al., Nano Letters, 2025).", "The measured thermal conductivity of the lattice is 124 W/(m K), in the basal plane, at room temperature, on a single crystal (quoted by Lindroth and Erhart, arXiv:1605.07067, 2016).", "The measured highest infrared-active phonon that isn't an LO mode is 438 cm⁻¹, at 300 K, by infrared reflectance, on a pressed pellet (Luttrell et al., arXiv:cond-mat/0601107, 2006).", "The measured refractive index is 2.44, for light of 1,550 nm polarised along c, by spectroscopic ellipsometry, on exfoliated multilayer flakes (Munkhbat et al., ACS Photonics, 2022).", "The measured refractive index is about 3.75, for light of 1,550 nm polarised in the basal plane, by spectroscopic ellipsometry, on exfoliated multilayer flakes (Munkhbat et al., ACS Photonics, 2022).", "The measured birefringence is about 1.31, optically negative, for light of 1,550 nm, by spectroscopic ellipsometry, on exfoliated multilayer flakes (Munkhbat et al., arXiv:2203.13793, 2022).", "A measured gap includes the effects of vibrations and of spin–orbit coupling, which usually narrow it, and an optical one is lower again by the exciton's binding. Where the gap is indirect, a value that isn't said to be direct or indirect may be the lowest direct gap.", "Measured: band gap 1.35 eV (indirect, bulk).", "Measured: band gap 1.35 eV (2H, bulk).", "Measured: band gap 1.35 eV (indirect).", "Measured: cohesive energy 5.78 eV per atom.", "Measured: cohesive energy 5.71 eV per atom (heats of formation).", "Measured: density 7.5 g/cm³ (tungstenite, hexagonal, 283 K).", "Measured: density 7.5 g/cm³ (hexagonal, 298 K).", "Measured: formation enthalpy -259.4 kJ/mol (hexagonal, 298 K).", "Measured: formation enthalpy -259.4 kJ/mol (thermochemical tables).", "Measured: smallest direct gap 1.98 eV (300 K, A exciton transition energy, exciton binding not added).", "Measured: smallest direct gap 1.97 eV (spectroscopic ellipsometry).", "Measured: volume 17.68 Å³/atom (diffraction)."], "notes_on_the_results": {"notes": ["Through its 6 S, W shares edges with 6 W.", "The strongest bonds, judged by their lengths, form layers, and the shortest contact between those is S–S at 3.62 Å.", "Another structure of this formula, a measured one (COD 9012192) in space group R3m, lies 1 meV per atom above the crystal, which counts as a tie, and has nearly the same volume.", "The relaxed crystal is itself among the listed phases, one from the Materials Project, and the Materials Project or the COD lists a sample in its space group.", "No moments survive from a start with parallel spins.", "The band gap is indirect, from Γ to a point near k = (0.17, 0.17, 0). The least direct gap lies at K. Here k is in the reciprocal axes of the conventional cell."]}, "run_times": {"relaxation_and_ground_state": ["Our DFT code, r²SCAN+rVV10 single point, 2 runs (6 atoms): 7 s (72 k-points) and 14 s (98 k-points, spin-polarised) on 4 vCPUs (Intel Xeon).", "Our DFT code, r²SCAN+rVV10 relaxation, 2 runs (6 atoms): 17 s (432 k-points, 4 steps) and 23 s (98 k-points, 8 steps) on 4 vCPUs (Intel Xeon).", "Our DFT code, r²SCAN+rVV10 single point with band energies, 3 runs (6 atoms, 98 k-points): from 4 s (bands at 21 k-points) to 13 s (bands at 79 k-points) on 4 vCPUs (Intel Xeon), summing to 26 s.", "Our DFT code, r²SCAN+rVV10+SOC single point with band energies (6 atoms, 72 k-points, bands at 10 k-points): 13 s on 4 vCPUs (Intel Xeon).", "Together these used 6.7 vCPU-minutes."]}}